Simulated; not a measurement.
{"formula": "C12H9Cl4N2O2", "space_group": "P-1", "property": "orbital make-up of the electronic states", "method": {"name": "r²SCAN+rVV10, with Löwdin's projections of the states", "program": "our DFT code", "known_error": "In our tests on 61 crystals, our DFT code and VASP agreed within 0.05 eV on a centre and 1 point on a share nine times in ten, but another choice of orbitals often changes a share by 10 to 60% of itself, and typically moves a centre by 0.1 eV, or by 0.3 for an early metal's d and 0.7 for a metal's p."}, "notes": ["Our DFT code projects the states on free atoms' orbitals, made orthogonal by Löwdin's method, and our own script averages over energy, so counts and shares are approximate.", "A shell's centre is the mean energy of the middle 80% of its filled states, over all its element's atoms, and its marks are the means around their 10% and 90% points. Its count includes its share of the bonds, so a formally empty shell has one too.", "What a shell has below the lowest energy that is counted, as in the 2s bands of N, O and F, is left out, so its count can be short.", "Energies are from the valence-band top, and states are counted down to −12 eV. A shell may have gaps between its marks, so its centre is a mean and needn't be a level. Weight in a distant band can pull a mark far out, and the centre too.", "The shares of the highest filled and the lowest empty state are means over any states that are degenerate with them. Those within 0.3 eV can differ, since a flatter band nearby can outweigh that state.", "The rest of the states lies in shells that aren't named, such as most elements' outer s, or in no orbital, as between the atoms."], "caution": "The crystal's structure or ground state is in some doubt; see the notes after the results.", "structure": {"cell": {"a": 6.943, "b": 9.441, "c": 10.986, "alpha": 106.99, "beta": 89.33, "gamma": 109.43}, "sites": [["C", "2i", 0.0112, 0.1918, 0.4607], ["C", "2i", 0.0349, 0.5702, 0.3419], ["C", "2i", 0.1392, 0.2526, 0.573], ["C", "2i", 0.1433, 0.7515, 0.5534], ["C", "2i", 0.1747, 0.6325, 0.4511], ["C", "2i", 0.2487, 0.4376, 0.7867], ["C", "2i", 0.2649, 0.0595, 0.9769], ["C", "2i", 0.2812, 0.9087, 0.9731], ["C", "2i", 0.2945, 0.1803, 0.0881], ["C", "2i", 0.31, 0.8921, 0.0986], ["C", "2i", 0.3505, 0.1701, 0.2111], ["C", "2i", 0.3432, 0.0142, 0.2095], ["H", "2i", 0.0385, 0.1014, 0.3835], ["H", "2i", 0.0375, 0.4722, 0.2615], ["H", "2i", 0.1659, 0.3895, 0.8586], ["H", "2i", 0.2376, 0.7953, 0.6435], ["H", "2i", 0.2651, 0.2149, 0.5887], ["H", "2i", 0.29, 0.5652, 0.8176], ["H", "2i", 0.337, 0.4807, 0.3908], ["H", "2i", 0.384, 0.4039, 0.7701], ["H", "2i", 0.4289, 0.628, 0.5387], ["O", "2i", 0.2648, 0.8017, 0.8712], ["O", "2i", 0.3868, 0.2838, 0.3117], ["N", "2i", 0.1139, 0.371, 0.6671], ["N", "2i", 0.3299, 0.5786, 0.458], ["Cl", "2i", 0.1962, 0.0751, 0.8333], ["Cl", "2i", 0.2617, 0.353, 0.0884], ["Cl", "2i", 0.2883, 0.706, 0.1], ["Cl", "2i", 0.3659, 0.9862, 0.3562]], "relaxed_in": "r²SCAN+rVV10", "starting_structure": "a measured one from the Crystallography Open Database"}, "values": {"filled_shells": {"C 2p": {"electrons_per_atom": 2.4, "centre_eV": -6.14, "lower_mark_eV": -9.7, "upper_mark_eV": -2.0}, "H 1s": {"electrons_per_atom": 0.6, "centre_eV": -6.94, "lower_mark_eV": -9.4, "upper_mark_eV": -4.7}, "O 2p": {"electrons_per_atom": 4.6, "centre_eV": -3.94, "lower_mark_eV": -7.5, "upper_mark_eV": -1.5}, "N 2p": {"electrons_per_atom": 3.2, "centre_eV": -6.39, "lower_mark_eV": -9.5, "upper_mark_eV": -1.5}, "Cl 3p": {"electrons_per_atom": 5.0, "centre_eV": -4.42, "lower_mark_eV": -7.7, "upper_mark_eV": -2.5}}, "shares_within_0.3_eV_of_the_valence_band_top_percent": {"C 2p": 50, "O 2p": 38, "Cl 3p": 9, "the rest": 2}, "shares_within_0.3_eV_of_the_conduction_band_bottom_percent": {"C 2p": 55, "O 2p": 35, "Cl 3p": 7, "the rest": 3}, "shares_of_the_highest_filled_state_percent": {"C 2p": 50, "O 2p": 38, "Cl 3p": 9, "the rest": 2}, "shares_of_the_lowest_empty_state_percent": {"C 2p": 55, "O 2p": 35, "Cl 3p": 6, "N 2p": 1, "the rest": 3}}, "ground_state": {"method": "r²SCAN+rVV10", "program": "our DFT code", "energy_above_hull_meV_per_atom": 302, "magnetic_order": "none"}, "notes_on_the_results": {"notes": ["The remaining notes are on the crystal's structure and ground state.", "Its volume ends 5% smaller than in the measured structure from which it began. The calculation leaves out thermal and zero-point expansion.", "In our tests on crystals of molecules, so narrow a gap in r²SCAN+rVV10 was typically 25 to 40% narrower than HSE06's, which may itself be too narrow."]}, "run_times": {"this_property": ["Our DFT code, r²SCAN+rVV10 single point with density of states (58 atoms, 60 k-points, 378-point k-mesh for the density of states): 2.7 min on 16 vCPUs (AMD EPYC)."]}}